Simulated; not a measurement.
{"formula": "Sr2ZrRh4Sb3", "space_group": "P-4m2", "property": "relaxed structure and formation energy", "method": {"name": "r²SCAN", "program": "dft", "known_error": "On compounds other than oxides and halides in our tests, it missed measured formation enthalpies by 0.06 eV per atom and volumes by 1.6% on average. Its competing phases and elements may have used any of our builds. Put on one zero, their energies agreed within 0.13 meV per atom in nine of ten, but about one magnetic run in fifty ended in another state."}, "notes": ["A learned potential took the relaxation's first steps, and DFT finished it. No distortion of lower symmetry was looked for, except any that an order of spins or orbitals brings, so the crystal may be unstable against one.", "The values with spin–orbit coupling rest on a further run, with no atom moved. All the others leave it out.", "The hull is built from a list of measured and predicted phases of these elements, in the same method. Most of those were relaxed by a learned potential and then loosely by DFT, which in a few left the potential's cell as it was.", "In our tests the cohesive energies of 22 transition metals missed by 0.4 eV per atom on average, and a compound carries its elements' errors in proportion.", "The states at the Fermi level are averaged over about 0.1 eV.", "A label such as Rh1 counts that element's sites, in the structure's order.", "Our list of phases has no other structure of this formula, so none was compared."], "values": {"formation_energy_eV_per_atom": -0.841, "energy_above_hull_meV_per_atom": 91, "cohesive_energy_eV_per_atom": 4.71, "band_gap_eV": 0.0, "states_at_fermi_level_per_eV_per_atom": 0.52, "unenhanced_sommerfeld_coefficient_mJ_per_K2_per_mol_of_atoms": 1.22, "density_g_per_cm3": 7.92, "volume_Å3_per_atom": 21.88, "magnetic_order": "none", "formation_energy_with_spin_orbit_eV_per_atom": -0.837, "band_gap_with_spin_orbit_eV": 0.0, "states_at_fermi_level_with_spin_orbit_per_eV_per_atom": 0.52, "dimensions_of_bonding": 3, "is_polar": false, "nearest_neighbours_Å": {"Rh–Sb": 2.64, "Zr–Rh": 2.69, "Sr–Sb": 3.36}, "neighbours": {"Sr": "6 Sb (4 at 3.36 and 2 at 3.66 Å), 8 Rh (4 at 3.40 and 4 at 3.50 Å) and 2 Zr at 3.66 Å [1 more Sb at 4.20 Å]", "Zr": "4 Rh at 2.69 Å, 4 Sb at 3.11 Å and 4 Sr at 3.66 Å [distorted cuboctahedron]", "Rh1 and Rh2": "4 Sb at 2.65 Å, 4 Rh at 3.11 Å and 4 Sr at 3.50 Å", "Rh3": "3 Sb (1 at 2.64 and 2 at 2.69 Å), 2 Zr at 2.69 Å and 4 Sr at 3.40 Å", "Sb1": "4 Rh at 2.69 Å, 4 Zr at 3.11 Å and 4 Sr at 3.66 Å [distorted cuboctahedron]", "Sb2": "5 Rh (1 at 2.64 and 4 at 2.65 Å) and 4 Sr at 3.36 Å"}, "lowest_mixture_of_other_formulas": [{"formula": "Zr2Rh5Sb", "space_group": "Pbam", "share_of_atoms": 0.4, "formation_energy_eV_per_atom": -0.889, "structure_is_by_analogy": true}, {"formula": "SrRh2Sb2", "space_group": "P4/nmm", "share_of_atoms": 0.375, "formation_energy_eV_per_atom": -0.785, "structure_is_from": "OQMD"}, {"formula": "Sr5Sb4", "space_group": "Cmce", "share_of_atoms": 0.225, "formation_energy_eV_per_atom": -1.251, "structure_is_by_analogy": true}], "energy_above_that_mixture_meV_per_atom": 91}, "structure": {"cell": {"a": 4.4, "c": 11.299}, "sites": [["Sr", "2g", 0, 0.5, 0.2586], ["Zr", "1a", 0, 0, 0], ["Rh", "1c", 0.5, 0.5, 0.5], ["Rh", "1d", 0, 0, 0.5], ["Rh", "2g", 0, 0.5, 0.8636], ["Sb", "1b", 0.5, 0.5, 0], ["Sb", "2g", 0, 0.5, 0.63]], "relaxed_in": "r²SCAN", "before_relaxation": {"source": "a calculated one from the Alexandria database", "space_group": "P-4m2", "cell": {"a": 4.415, "c": 11.426}, "sites": [["Sr", "2g", 0, 0.5, 0.2577], ["Zr", "1a", 0, 0, 0], ["Rh", "1c", 0.5, 0.5, 0.5], ["Rh", "1d", 0, 0, 0.5], ["Rh", "2g", 0, 0.5, 0.8629], ["Sb", "1b", 0.5, 0.5, 0], ["Sb", "2g", 0, 0.5, 0.6303]]}}, "notes_on_the_results": {"notes": ["The formation energy is relative to fcc Sr (ferromagnetic in r²SCAN, unlike the real metal; the moments lower that metal by about 8 meV per Sr atom), ω-Zr (lower in r²SCAN than its usual form), fcc Rh and rhombohedral Sb.", "No lower state came from starting with parallel or opposed spins."]}, "run_times": {"relaxation_and_ground_state": ["The learned potential PET-MAD, first guess at the structure, which DFT may not use (10 atoms): 12 s on 4 vCPUs (Intel Xeon).", "r²SCAN single point, 8 runs: from 8 s (10 atoms, 144 k-points, light settings) to 77 s (20 atoms, 72 k-points, spin-polarised, light settings) on 4 vCPUs, summing to 3.7 min.", "r²SCAN single point, 2 runs (20 atoms, 72 k-points, spin-polarised, light settings): 13 to 30 s each on 16 vCPUs (AMD EPYC).", "r²SCAN relaxation (10 atoms, 196 k-points, 5 steps): 12 s on 16 vCPUs (AMD EPYC).", "r²SCAN single point with band energies (10 atoms, 196 k-points, bands at 121 k-points): 16 s on 16 vCPUs (Intel Xeon).", "r²SCAN single point with density of states (10 atoms, 147 k-points, 1,176-point k-mesh for the density of states): 13 s on 16 vCPUs (AMD EPYC).", "r²SCAN+SOC single point with density of states (10 atoms, 147 k-points, 1,176-point k-mesh for the density of states): 40 s on 16 vCPUs (AMD EPYC).", "Together these used 49 vCPU-minutes."]}}